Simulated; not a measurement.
{"material": "AlN with Be on 4.17% of the cation sites and Sn on 4.17% of the cation sites, stress-free", "series": ["AlN with 2 Be on cation sites and 2 X on cation sites, in a cell of 48 formula units, stress-free: the element X changes", "AlN with 2 X on cation sites and 2 Sn on cation sites, in a cell of 48 formula units, stress-free: the element X changes", "AlN with n Be on cation sites and n Sn on cation sites, in a cell of 48 formula units, stress-free: the number n changes"], "method": "Plane-wave PAW DFT in our DFT code, with static nuclei, in a neutral periodic cell of 48 formula units, Al44Be2Sn2N48. Structures were searched with the learned potential PET-MAD, which also proposed the steps, and relaxed on r²SCAN+rVV10's forces at the k-point (¼, ¼, ¼). Values in r²SCAN, PBEsol and LDA are each relaxed again in that functional, on its own lattice, and HSE06's are single points on the r²SCAN+rVV10 structures. Energies, gaps and charges are taken on four k-points that include Γ, after a search for lower electronic states, which also tries spin in the main method, and in the others if the gap is narrow. A gap is between the last filled and the first empty level there, a defect's included. The smooth cutoff is centred at 570 eV, or 510 eV in HSE06. The cell's size and c/a are free, and it keeps its hexagonal or cubic shape. The cations are in one fixed quasi-random arrangement. Coordinations are Hoppe's effective ones, with their weighted bond lengths. The layered structure is the wurtzite's own cell, relaxed with each column's mean buckling held at zero, so it needn't be a minimum. Rock salt and zinc blende have a quasi-random arrangement of their own. Two cells' levels are lined up by the mean electrostatic potential at their N atoms. There is no vibrational, surface or interface energy.", "known_errors": ["The checks against measurements give mean differences, for r²SCAN+rVV10 unless another method is named. Our marks were set beforehand. A value's is in brackets, and changes between compositions or stresses have to be within 50% of their size, with 80% going the right way.", "The lattice constant a, against AlScN and GaScN films: 0.8% off on 13 values (mark 1%); the changes are 31% off; 9 of 9 go the right way. This met our marks.", "The ratio c/a, against AlScN, AlBN, GaScN and ZnMgO films: 0.9% off on 20 values (mark 1.5%); the changes are 33% off; 12 of 12 go the right way. This met our marks.", "The HSE06 gap, against AlScN, AlBN, AlYN and ZnMgO films: 12% off on 13 values (mark 10%); the changes are 39% off; 7 of 8 go the right way. This missed our marks.", "The dopant's share past which rock salt is lower than wurtzite, against where it first appears in films: 33% off on 4 values (mark 25%). This missed our marks. It's 49% against 35 to 40% in AlScN, 37% against 58% in ZnMgO, and 19% against 30% in AlCrN.", "Other dopants weren't checked, nor the effects of vacancies or strain.", "VASP's r²SCAN+rVV10 differs by 1% on 7 energies (of 339 meV per formula unit on average).", "In undoped crystals, on 33 energies (of 350 meV per formula unit on average), the differences from the RPA are 3% for r²SCAN+rVV10, 5% for r²SCAN, 9% for PBEsol, 6% for LDA and 4% for HSE06.", "A doped cell's stress-free phases are searched twice, the second time harder. So a lower form may remain.", "Another quasi-random arrangement of the dopants changed 36 energies between phases by 5% on average, and 27 meV per formula unit at most."], "energy_over_the_wurtzite_phase_meV_per_formula_unit": {"layered hexagonal (held flat)": {"r²SCAN+rVV10": 245.2, "r²SCAN": 254.5, "PBEsol": 213.4, "LDA": 212.6, "HSE06": 243.6, "methods_agree_on_the_sign": "yes"}, "rock salt": {"r²SCAN+rVV10": 353.3, "r²SCAN": 393.6, "PBEsol": 265.3, "LDA": 254.2, "HSE06": 346.6, "methods_agree_on_the_sign": "yes"}, "zinc blende": {"r²SCAN+rVV10": 53.1, "r²SCAN": 53.4, "PBEsol": 49.4, "LDA": 50.1, "HSE06": 57.5, "methods_agree_on_the_sign": "yes"}}, "lowest_of_these": {"r²SCAN+rVV10": "wurtzite", "r²SCAN": "wurtzite", "PBEsol": "wurtzite", "LDA": "wurtzite", "HSE06": "wurtzite"}, "changes": {"from": "AlN, stress-free", "the layered hexagonal (held flat) phase's energy over the wurtzite phase's, in meV per formula unit": {"r²SCAN+rVV10": 27.8, "r²SCAN": 27.1, "PBEsol": 28.7, "LDA": 31.4, "HSE06": 27.7, "methods_agree_on_the_sign": "yes"}, "the rock salt phase's energy over the wurtzite phase's, in meV per formula unit": {"r²SCAN+rVV10": 52.4, "r²SCAN": 51.4, "PBEsol": 56.6, "LDA": 60.2, "HSE06": 56.2, "methods_agree_on_the_sign": "yes"}, "the zinc blende phase's energy over the wurtzite phase's, in meV per formula unit": {"r²SCAN+rVV10": 5.2, "r²SCAN": 5.1, "PBEsol": 4.9, "LDA": 5.0, "HSE06": 5.2, "methods_agree_on_the_sign": "yes"}, "the wurtzite phase's gap, in eV": {"r²SCAN+rVV10": -0.92, "r²SCAN": -0.92, "PBEsol": -0.79, "LDA": -0.91, "HSE06": -0.83, "methods_agree_on_the_sign": "yes"}, "the wurtzite phase's last filled and first empty levels, in eV": {"HSE06": [0.23, -0.6]}}, "phases": {"wurtzite": {"search": "PET-MAD relaxed 51 starts, of which 51 kept this phase, and r²SCAN+rVV10 refined 2.", "r²SCAN+rVV10": {"a_A": 3.11, "c_A": 4.985, "c_over_a": 1.603, "mean_u": 0.3813, "least_and_most_buckling_of_a_column_A": [0.5, 0.65], "volume_per_cation_site_A3": 20.87, "by_element": {"Al": {"coordination": 4.0, "bond_A": 1.889, "bader_charge_e": 2.5}, "Be": {"coordination": 4.0, "bond_A": 1.831, "bader_charge_e": 1.73}, "Sn": {"coordination": 4.0, "bond_A": 2.036, "bader_charge_e": 2.04}, "N": {"coordination": 4.0, "bond_A": 1.892, "bader_charge_e": -2.45}}}, "r²SCAN": {"a_A": 3.113, "c_A": 4.992}, "PBEsol": {"a_A": 3.118, "c_A": 4.994}, "LDA": {"a_A": 3.093, "c_A": 4.956}, "gap_eV": {"r²SCAN+rVV10": 3.97, "r²SCAN": 3.98, "PBEsol": 3.32, "LDA": 3.51, "HSE06": 4.8}}, "layered hexagonal (held flat)": {"r²SCAN+rVV10": {"a_A": 3.288, "c_A": 4.196, "c_over_a": 1.276, "mean_u": 0.5, "least_and_most_buckling_of_a_column_A": [0.0, 0.0], "volume_per_cation_site_A3": 19.64, "by_element": {"Al": {"coordination": 4.6, "bond_A": 1.942, "bader_charge_e": 2.53}, "Be": {"coordination": 3.7, "bond_A": 1.862, "bader_charge_e": 1.75}, "Sn": {"coordination": 4.8, "bond_A": 2.057, "bader_charge_e": 2.21}, "N": {"coordination": 4.5, "bond_A": 1.944, "bader_charge_e": -2.48}}}, "r²SCAN": {"a_A": 3.291, "c_A": 4.204}, "PBEsol": {"a_A": 3.299, "c_A": 4.203}, "LDA": {"a_A": 3.275, "c_A": 4.163}, "gap_eV": {"r²SCAN+rVV10": 3.3, "r²SCAN": 3.31, "PBEsol": 2.68, "LDA": 2.88, "HSE06": 4.1}, "last_filled_and_first_empty_levels'_shifts_from_the_wurtzite_phase_eV": {"HSE06": [1.14, 0.44]}}, "rock salt": {"search": "PET-MAD relaxed 67 starts, of which 67 kept this phase, and r²SCAN+rVV10 refined 5.", "r²SCAN+rVV10": {"a_A": 4.061, "volume_per_cation_site_A3": 16.74, "by_element": {"Al": {"coordination": 5.9, "bond_A": 2.022, "bader_charge_e": 2.54}, "Sn": {"coordination": 6.0, "bond_A": 2.104, "bader_charge_e": 2.31}, "Be": {"coordination": 3.1, "bond_A": 1.77, "bader_charge_e": 1.74}, "N": {"coordination": 5.8, "bond_A": 2.017, "bader_charge_e": -2.5}}}, "r²SCAN": {"a_A": 4.066}, "PBEsol": {"a_A": 4.071}, "LDA": {"a_A": 4.037}, "gap_eV": {"r²SCAN+rVV10": 4.36, "r²SCAN": 4.35, "PBEsol": 3.52, "LDA": 3.63, "HSE06": 5.06}, "last_filled_and_first_empty_levels'_shifts_from_the_wurtzite_phase_eV": {"HSE06": [0.74, 1.0]}}, "zinc blende": {"search": "PET-MAD relaxed 51 starts, of which 51 kept this phase, and r²SCAN+rVV10 refined 2.", "r²SCAN+rVV10": {"a_A": 4.375, "volume_per_cation_site_A3": 20.94, "by_element": {"Al": {"coordination": 4.0, "bond_A": 1.89, "bader_charge_e": 2.49}, "Sn": {"coordination": 4.0, "bond_A": 2.039, "bader_charge_e": 1.99}, "Be": {"coordination": 3.9, "bond_A": 1.833, "bader_charge_e": 1.73}, "N": {"coordination": 4.0, "bond_A": 1.893, "bader_charge_e": -2.44}}}, "r²SCAN": {"a_A": 4.38}, "PBEsol": {"a_A": 4.385}, "LDA": {"a_A": 4.351}, "gap_eV": {"r²SCAN+rVV10": 3.27, "r²SCAN": 3.32, "PBEsol": 2.64, "LDA": 2.67, "HSE06": 3.93}, "last_filled_and_first_empty_levels'_shifts_from_the_wurtzite_phase_eV": {"HSE06": [0.2, -0.67]}}}, "r²SCAN+rVV10_structure_of_the_wurtzite_phase": {"cell_A": [[9.329, 0.0, 0.0], [0.0, 10.772, 0.0], [0.0, 0.0, 9.97]], "fractional_positions": {"Al": "0.0012 0.0002 0.9986; 0.1675 0.2481 0.9992; 0.0011 0.1659 0.2494; 0.1651 0.4146 0.2444; 0.0030 0.9998 0.4998; 0.1670 0.2420 0.5002; 0.0000 0.1663 0.7493; 0.1660 0.4141 0.7555; 0.9991 0.5001 0.9997; 0.1657 0.7522 0.9992; 0.0048 0.6671 0.2512; 0.1687 0.9196 0.2539; 0.9967 0.4997 0.5015; 0.1664 0.7579 0.5007; 0.0015 0.6663 0.7498; 0.1699 0.9194 0.7457; 0.3326 0.0013 0.9975; 0.4988 0.2495 0.9949; 0.3329 0.1644 0.2535; 0.4992 0.4093 0.2435; 0.5004 0.2429 0.5039; 0.3355 0.1676 0.7454; 0.3357 0.4984 0.9965; 0.4980 0.7539 0.9939; 0.3287 0.6687 0.2450; 0.4955 0.9238 0.2546; 0.4972 0.7600 0.5061; 0.3335 0.6676 0.7554; 0.4973 0.9214 0.7462; 0.6661 0.0007 0.9988; 0.8337 0.2489 0.9988; 0.6663 0.1657 0.2490; 0.8360 0.4120 0.2500; 0.6644 0.0004 0.5000; 0.8334 0.2483 0.5002; 0.6643 0.1700 0.7491; 0.8313 0.4154 0.7501; 0.6648 0.4957 0.9894; 0.8358 0.7518 0.9936; 0.8358 0.9216 0.2508; 0.6689 0.4947 0.5108; 0.8363 0.7522 0.5061; 0.6644 0.6640 0.7511; 0.8327 0.9188 0.7497", "Be": "0.3327 0.0023 0.5039; 0.5023 0.4121 0.7587", "Sn": "0.3360 0.4975 0.5055; 0.6659 0.6659 0.2495", "N": "0.0016 0.0007 0.1897; 0.1671 0.2489 0.1898; 0.9985 0.1655 0.4395; 0.1565 0.4102 0.4357; 0.9997 0.9999 0.6901; 0.1657 0.2507 0.6901; 0.0003 0.1665 0.9399; 0.1655 0.4162 0.9447; 0.9986 0.5011 0.1909; 0.1655 0.7524 0.1899; 0.0008 0.6671 0.4419; 0.1708 0.9211 0.4424; 0.0007 0.4993 0.6911; 0.1680 0.7494 0.6905; 0.0010 0.6663 0.9399; 0.1667 0.9169 0.9381; 0.3318 0.0012 0.1875; 0.4989 0.2456 0.1874; 0.3340 0.1633 0.4425; 0.5125 0.4096 0.4337; 0.3333 0.0020 0.6850; 0.5003 0.2561 0.6924; 0.3323 0.1665 0.9375; 0.4990 0.4148 0.9379; 0.3343 0.5002 0.1921; 0.4894 0.7580 0.1853; 0.3344 0.6767 0.4359; 0.4967 0.9209 0.4426; 0.3373 0.4977 0.7087; 0.4987 0.7509 0.6944; 0.3322 0.6673 0.9439; 0.4997 0.9190 0.9378; 0.6665 0.9987 0.1904; 0.8342 0.2480 0.1899; 0.6682 0.1658 0.4393; 0.8326 0.4166 0.4405; 0.6670 0.0017 0.6902; 0.8339 0.2498 0.6900; 0.6673 0.1666 0.9401; 0.8351 0.4155 0.9399; 0.6677 0.4879 0.1829; 0.8446 0.7557 0.1859; 0.6649 0.6659 0.4556; 0.8333 0.9157 0.4409; 0.6620 0.4969 0.6974; 0.8330 0.7498 0.6946; 0.6663 0.6671 0.9442; 0.8335 0.9180 0.9400"}}, "run_times": ["one phase's search with PET-MAD, and its r²SCAN+rVV10 relaxations in our DFT code, 6 runs (96 atoms): 74 to 350 s each on 8 vCPUs (AMD EPYC, AMD EPYC 9755, Intel Xeon).", "one route's r²SCAN+rVV10 relaxations and elastic bands in our DFT code, with starts and steps from PET-MAD (96 atoms): 488 s on 8 vCPUs (AMD EPYC 9755).", "r²SCAN+rVV10 single points in our DFT code, with a search for lower electronic states and Bader charges (96 atoms): 365 s on 8 vCPUs (AMD EPYC 9755).", "the phases, bands and saddle relaxed again in r²SCAN, in our DFT code, with steps from PET-MAD (96 atoms): 454 s on 8 vCPUs (Intel Xeon Platinum 8488C).", "r²SCAN single points in our DFT code, with a search for lower electronic states (96 atoms): 91 s on 8 vCPUs (AMD EPYC 9755).", "the phases, bands and saddle relaxed again in PBEsol, in our DFT code, with steps from PET-MAD (96 atoms): 306 s on 8 vCPUs (AMD EPYC 9755).", "PBEsol single points in our DFT code, with a search for lower electronic states (96 atoms): 59 s on 8 vCPUs (AMD EPYC 9755).", "the phases, bands and saddle relaxed again in LDA, in our DFT code, with steps from PET-MAD (96 atoms): 306 s on 8 vCPUs (AMD EPYC 9755).", "LDA single points in our DFT code, with a search for lower electronic states (96 atoms): 65 s on 8 vCPUs (AMD EPYC 9755).", "HSE06 single points in our DFT code, with a search for lower electronic states (96 atoms): 31 s on one H100."]}